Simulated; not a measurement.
{"formula": "BaMg(SO4)2", "space_group": "R-3", "property": "Seebeck coefficient against doping and temperature", "of": {"carriers": "electrons"}, "method": {"name": "Boltzmann equation at a constant relaxation time, on HSE06's bands with spin–orbit coupling, as our own script fitted them to its levels and r²SCAN's", "program": "The DFT code and BoltzTraP2 26.3.1", "known_error": "In our only tests with gaps over 1 eV in r²SCAN, on three oxides and TiCoSb, whose gaps reach 2.2 eV, it fell short of all 14 measured coefficients, typically by a third."}, "notes": ["BoltzTraP2 interpolated the bands from 114 k-points that symmetry leaves distinct, and misses further points near the edges by about 1 meV.", "Each mass is that of one parabolic band with as many electrons and the same conductivity or Seebeck coefficient.", "The values without an axis are for grains of all orientations side by side.", "While one sign of carrier conducts, the coefficient depends on how the relaxation time changes with energy, and not on its length. The second set of values has scattering in proportion to the density of states, which in doped crystals missed measurements by more, nearly always falling short, and sometimes had the wrong sign.", "Doping only moves the Fermi level in the static crystal's bands, which is crude at 10²¹ per cm³. Phonon drag and polarons are left out, and whether the crystal can be so doped or so heated isn't calculated.", "The remaining notes are on the crystal's structure and ground state.", "The gap in r²SCAN is typically 20 to 30% too narrow, by our tests."], "caution": "Some of these results are doubtful; see the notes after them.", "values": {"net_doping_per_cm3": [1e+18, 1e+19, 1e+20, 1e+21], "seebeck_coefficient_microvolt_per_K": {"300 K": [-401, -210, -66, -44], "600 K": [-492, -297, -126, -72], "900 K": [-561, -365, -188, -97]}, "seebeck_coefficient_with_scattering_by_density_of_states_microvolt_per_K": {"300 K": [-352, -168, -42, 104], "600 K": [-441, -248, -82, 64], "900 K": [-497, -301, -121, 26]}, "seebeck_coefficient_by_axis_microvolt_per_K": {"a": {"300 K": [-401, -210, -66, -45], "600 K": [-492, -297, -127, -73], "900 K": [-562, -366, -189, -99]}, "c": {"300 K": [-401, -210, -67, -43], "600 K": [-492, -297, -126, -69], "900 K": [-560, -363, -186, -93]}}, "conductivity_over_relaxation_time_1e18_per_ohm_m_s": {"300 K": [0.057, 0.57, 5.4, 33], "600 K": [0.055, 0.55, 5.2, 28], "900 K": [0.048, 0.48, 4.4, 23]}, "conductivity_over_relaxation_time_by_axis_1e18_per_ohm_m_s": {"a": {"300 K": [0.058, 0.58, 5.5, 33], "600 K": [0.056, 0.56, 5.3, 29], "900 K": [0.049, 0.49, 4.5, 24]}, "c": {"300 K": [0.055, 0.55, 5.3, 31], "600 K": [0.053, 0.53, 5.0, 26], "900 K": [0.046, 0.46, 4.2, 21]}}, "fermi_level_above_the_conduction_band_bottom_eV": {"300 K": [-0.05, 0.02, 0.15, 0.46], "600 K": [-0.17, -0.04, 0.14, 0.42], "900 K": [-0.31, -0.12, 0.09, 0.36]}, "conductivity_mass_in_electron_masses": {"300 K": [0.49, 0.5, 0.52, 0.86], "600 K": [0.51, 0.51, 0.54, 1.0], "900 K": [0.58, 0.59, 0.64, 1.2]}, "seebeck_mass_in_electron_masses": {"300 K": [0.49, 0.49, 0.49, 1.5], "600 K": [0.49, 0.5, 0.52, 1.2], "900 K": [0.56, 0.57, 0.62, 1.2]}, "highest_power_factor_over_relaxation_time_1e10_W_per_m_K2_s": {"300 K": 6.4, "600 K": 14, "900 K": 22}, "doping_at_that_power_factor_per_cm3": {"300 K": 1e+21, "600 K": 1e+21, "900 K": 1e+21}, "seebeck_coefficient_at_that_power_factor_microvolt_per_K": {"300 K": -44, "600 K": -72, "900 K": -97}, "with_a_coefficient_of_at_least_100_microvolt_per_K": {"highest_power_factor_over_relaxation_time_1e10_W_per_m_K2_s": {"300 K": 2.9, "600 K": 8.5, "900 K": 22}, "doping_at_that_power_factor_per_cm3": {"300 K": 3e+19, "600 K": 2e+20, "900 K": 9e+20}, "seebeck_coefficient_at_that_power_factor_microvolt_per_K": {"300 K": -130, "600 K": -101, "900 K": -100}}, "gap_of_these_bands_eV": 8.14}, "structure": {"cell": {"a": 4.903, "c": 21.958}, "sites": [["Ba", "3a", 0, 0, 0], ["Mg", "3b", 0, 0, 0.5], ["S", "6c", 0, 0, 0.2431], ["O", "6c", 0, 0, 0.3109], ["O", "18f", 0.0249, 0.2986, 0.2227]], "relaxed_in": "r²SCAN", "starting_structure": "a calculated one from the Alexandria database"}, "ground_state": {"method": "r²SCAN", "program": "dft", "energy_above_hull_meV_per_atom": 5, "magnetic_order": "none"}, "notes_on_the_results": {"notes": ["The bands are r²SCAN's, corrected by a fit to HSE06's own levels at 50 k-points. Near the edges the fit misses a point that is left out of it by about 1 meV, on average.", "The bands have a gap of 8.14 eV, against a gap of 7.00 eV in r²SCAN with spin–orbit coupling.", "Within 0.3 eV of their bottom, the conduction bands have minima at Γ (one valley).", "The highest power factor is sought among the dopings of 10¹⁷ to 10²¹ per cm³ that give the coefficient the carriers' own sign, and leave the Fermi level within 0.5 eV of the gap. At 300, 600 and 900 K it is still rising at one of those limits. At 300, 600 and 900 K its coefficient is under 100 μV/K in size, so the carriers' own conduction of heat would leave a poor thermoelectric."]}, "run_times": {"this_property": ["r²SCAN+SOC single point with band energies, 4 runs (12 atoms, 81 k-points): from 8 s (bands at 8 k-points) to 17 s (bands at 46 k-points) on 16 vCPUs (AMD EPYC), summing to 50 s.", "Gaussian-process model of a hybrid's correction to the bands, 3 runs: 1 to 2 s each on 4 vCPUs (AMD EPYC), summing to 4 s.", "HSE06+SOC single point with band energies, 2 runs (12 atoms, 32 k-points, light settings): 71 s (bands at 23 k-points) and 71 s (bands at 19 k-points) on 16 vCPUs (AMD EPYC).", "BoltzTraP2, band interpolation and Boltzmann transport (12 atoms, 9 bands, 114 irreducible k-points): 6 s on 4 vCPUs (AMD EPYC).", "BoltzTraP2, band interpolation and search for valleys (12 atoms, 9 bands, 114 irreducible k-points): 3 s on 4 vCPUs (AMD EPYC).", "Together these used 52 vCPU-minutes."]}}